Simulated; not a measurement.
{"material": "P6₃/mcm Y₅Si₃(0001) on P4/mmm MnPd(110)", "family": "joints between two conductors", "design": {"substrate": "MnPd", "film": "Y5Si3", "fit": 1}, "method": "One abrupt interface between two stoichiometric slabs in vacuum, at 0 K, with the film strained to the substrate. Indices are on the axes of each space group's standard setting. Each crystal was relaxed beforehand in r²SCAN+rVV10 in VASP. The learned potential PET-MAD ranked its faces and endings, and with D3 chose the arrangement, and but for magnetic metals and some other magnets set the film's thinning and inner displacements and each slab's far face, which DFT holds as they are. r²SCAN+rVV10 in our DFT code (PAW, 480 eV, dipole correction) relaxed up to 6 Å on each side of the interface, and the same atoms of each slab alone, for up to three pairs of endings. The values are those of the pair with the highest work of separation less the cost of its two cuts, which is the potential's less what the bare slabs gain in DFT.", "check_against_measurements": {"summary": "The works were compared with published values for 30 pairs. The 6 pairs of solid elements, whose values rest on estimated surface energies, were 0.27 J/m² off (root mean square), but the 24 of a metal on a carbide, nitride or boride, mostly measured as liquid drops and then raised by 28% (the median by which the solid metals' calculated surface energies exceed their liquids' measured surface tensions), were 1.3 J/m² too high on average, and their differences hardly beat predicting none (1.15 against 1.26 J/m²). The work functions of 41 faces, nearly all of elements, were 0.31 eV off, and 0.11 eV too low on average. Works between other compounds, and the distance, are unchecked. About a fifth of the library was added after this comparison: most of its magnets, ordered alloys and semimetals, every crystal of over 24 atoms, and those with Pr, Nd or a noble gas.", "properties": {"work of separation": {"bar": "missed, with an error in a change of 1.18 J/m², against a bar of 0.45 and 1.44 for predicting no change", "least_change_taken_as_resolved": "1.45 J/m²"}, "contact potential": {"bar": "missed, with an error in a change of 0.41 eV, against a bar of 0.30 and 0.82 for predicting no change", "least_change_taken_as_resolved": "0.45 eV"}}}, "warnings": ["r²SCAN often makes a magnetic metal's moments too large, as it may MnPd's.", "Nothing tests how far the two crystals would react in time, or whether this interface could be grown. Other faces, endings or oxygen contents can give very different values."], "substrate": {"formula": "MnPd", "space_group": "P4/mmm", "lattice_lengths_A": [2.842, 2.842, 3.6], "face": "(110)", "cells_in_the_ending": 1, "outer_planes_before_relaxing": "MnPd, MnPd at 2.0 Å", "on_the_relaxed_bare_face": "each element's outermost atom lies at a depth of 0.0 Å for Mn and 0.1 Å for Pd", "bare_work_function_eV": 4.21}, "film": {"formula": "Y5Si3", "space_group": "P6_3/mcm", "lattice_lengths_A": [8.437, 8.437, 6.378], "face": "(0001)", "cells_in_the_ending": 1, "outer_planes_before_relaxing": "Y₃Si₃, Y₂ at 1.6 Å", "on_the_relaxed_bare_face": "each element's outermost atom lies at a depth of 0.0 Å for Y and 0.1 Å for Si", "note": "The lattice lengths are the unstrained crystal's, and the bare levels the strained film's.", "bare_work_function_eV": 3.49}, "fit": "1 cell of Y₅Si₃(0001) on 4 of MnPd(110), with [2-1-10] along [1-10], in 57.9 Å² and 80 atoms; the film is strained by −1.5% and −4.7% in the plane and +1.9% along its normal", "values": {"work_of_separation_J_per_m2": 2.79, "shortest_distance_across_A": 2.43, "contact_potential_eV": -0.72}, "standard_errors": {}, "definitions": {"work_of_separation_J_per_m2": "The energy to part the interface into two relaxed slabs, with the film still strained.", "shortest_distance_across_A": "The shortest distance between an atom of the substrate and one of the film.", "contact_potential_eV": "The film's work function less the substrate's, on the bare faces that join."}, "search": ["the learned potential PET-MAD, with D3's dispersion, relaxed 30 placings of 3 pairs of endings, and has a work of separation of 3.51 J/m² for this one", "MnPd ends, before relaxing and in one cell of its face, in MnPd, MnPd at 2.0 Å", "Y₅Si₃ ends, before relaxing and in one cell of its face, in Y₃Si₃, Y₂ at 1.6 Å", "MnPd's (110) is (100) on the fcc-like axes that are often used for it", "the potential has no spin, and was given V in place of Mn", "in the search, magnetic MnPd kept its bulk's structure throughout"], "other_endings": ["in the same DFT with Y₅Si₃ ending in Y₂, Y₃Si₃ at 1.6 Å, which ranks 0.57 J/m² behind: contact potential −1.69 eV and work of separation 2.21 J/m², with a bare work function of 2.52 eV for Y₅Si₃ and Y–Pd nearest across (its joined cell's furthest atom, of Y, moved 1.12 Å)", "in the same DFT with Y₅Si₃ ending in Y, Y₃Si₃ at 1.6 Å (the cut goes through a plane of Y₂, and leaves it partly filled, with Y), which ranks 0.69 J/m² behind: contact potential −1.82 eV and work of separation 2.13 J/m², with a bare work function of 2.39 eV for Y₅Si₃ and Y–Pd nearest across (its joined cell's furthest atom, of Si, moved 0.72 Å; less sure, for an unsettled relaxation)"], "bonding": "shortest distance across 2.43 Å (Si–Pd, the film's atom first); contacts within 1.17 times their covalent radii and 0.7 Å of both atoms' shortest: Si–Pd 6.9 per nm² at 2.43–2.59 Å, Si–Mn 6.9 per nm² at 2.57–2.91 Å, Y–Pd 6.9 per nm² at 2.92–2.95 Å, Y–Mn 10.4 per nm² at 2.92–3.40 Å", "magnetism": ["bulk MnPd is antiferromagnetic, with 4.1 µB on Mn, which came lowest from 6 collinear starts in VASP's r²SCAN before it was relaxed, by 89 meV for each magnetic atom; longer and non-collinear orders weren't tried, and the real crystal's may differ", "in our DFT code's spheres, which differ from VASP's, its magnetic atoms nearest the interface have 4.0 to 4.1 µB on Mn, against 4.3 µB on Mn at the bare face; inside the slab they have 4.1 µB on Mn", "MnPd's cells are counted as magnetic ones, and its slab's moments needn't cancel", "with spins started as in the bulk, the joined cell has −4.0 µB, and its parts 0.0"], "moments_of_the_structures_atoms_bohr_magnetons": [-0.07, -4.31, 4.11, -0.02, 0.0, -4.1, 4.1, -0.0, 0.05, -4.06, 3.96, 0.11, -0.07, -4.31, 4.11, -0.02, 0.0, -4.1, 4.09, 0.0, 0.01, -4.0, 4.02, 0.09, -0.07, -4.31, 4.11, -0.02, 0.0, -4.09, 4.08, 0.0, 0.02, -4.06, 4.13, 0.09, -0.07, -4.31, 4.11, -0.02, 0.0, -4.09, 4.08, -0.0, 0.05, -4.06, 4.13, 0.11, -0.24, -0.24, -0.24, -0.26, -0.25, 0.06, 0.05, 0.06, -0.12, -0.12, 0.0, 0.0, 0.0, -0.0, -0.0, -0.0, 0.11, 0.11, 0.08, 0.04, 0.04, -0.02, -0.03, -0.03, 0.05, 0.05, -0.09, -0.02, -0.02, 0.01, 0.01, 0.01], "structure": {"cell_A": [[0.0, 8.037, 0.0], [-7.199, -4.019, 0.0], [0.0, 0.0, 38.4]], "symbols": "Pd Mn Mn Pd Pd Mn Mn Pd Pd Mn Mn Pd Pd Mn Mn Pd Pd Mn Mn Pd Pd Mn Mn Pd Pd Mn Mn Pd Pd Mn Mn Pd Pd Mn Mn Pd Pd Mn Mn Pd Pd Mn Mn Pd Pd Mn Mn Pd Y Y Y Y Y Si Si Si Y Y Y Y Y Si Si Si Y Y Y Y Y Si Si Si Y Y Y Y Y Si Si Si", "substrate_atoms": 48, "positions_from_the_learned_potential_A": [[-1.8, 0.0, 7.54], [-3.6, 2.01, 7.54], [-3.6, 0.0, 9.55], [-1.8, 2.01, 9.55], [-1.8, 0.0, 11.56], [-3.6, 2.01, 11.56], [-3.6, 0.0, 13.57], [-1.8, 2.01, 13.57], [-1.8, 0.0, 15.58], [-3.6, 2.01, 15.58], [-3.6, 0.0, 17.59], [-1.8, 2.01, 17.59], [-1.8, 4.02, 7.54], [-3.6, -2.01, 7.54], [-3.6, 4.02, 9.55], [-1.8, 6.03, 9.55], [-1.8, 4.02, 11.56], [-3.6, -2.01, 11.56], [-3.6, 4.02, 13.57], [-1.8, 6.03, 13.57], [-1.8, 4.02, 15.58], [-3.6, -2.01, 15.58], [-3.6, 4.02, 17.59], [-1.8, 6.03, 17.59], [-5.4, 4.02, 7.54], [0.0, 2.01, 7.54], [0.0, 0.0, 9.55], [-5.4, -2.01, 9.55], [-5.4, 4.02, 11.56], [0.0, 2.01, 11.56], [0.0, 0.0, 13.57], [-5.4, -2.01, 13.57], [-5.4, 4.02, 15.58], [0.0, 2.01, 15.58], [0.0, 0.0, 17.59], [-5.4, -2.01, 17.59], [-5.4, 0.0, 7.54], [0.0, 6.03, 7.54], [0.0, 4.02, 9.55], [-5.4, 2.01, 9.55], [-5.4, 0.0, 11.56], [0.0, 6.03, 11.56], [0.0, 4.02, 13.57], [-5.4, 2.01, 13.57], [-5.4, 0.0, 15.58], [0.0, 6.03, 15.58], [0.0, 4.02, 17.59], [-5.4, 2.01, 17.59], [-6.09, 0.56, 30.86], [-1.11, 0.66, 30.86], [-3.61, 2.7, 29.06], [-5.34, -2.42, 29.06], [-1.86, 5.63, 29.08], [-3.6, -0.11, 29.46], [-0.69, 3.0, 29.21], [-6.52, 2.99, 29.32], [-1.23, 0.58, 27.61], [-5.96, 0.63, 27.61], [-3.6, -1.49, 25.89], [-1.84, 3.65, 25.95], [-5.35, 3.65, 25.91], [-3.59, 1.43, 25.97], [-6.46, -1.81, 26.04], [-0.74, 6.22, 26.0], [-6.0, 0.6, 24.35], [-1.19, 0.6, 24.35], [-3.59, 2.67, 22.87], [-5.36, -2.43, 22.89], [-1.83, 5.61, 22.91], [-3.59, -0.21, 22.77], [-0.74, 3.01, 22.72], [-6.45, 3.01, 22.73], [-1.31, 0.51, 20.87], [-5.88, 0.53, 20.87], [-3.6, -1.55, 19.8], [-1.86, 3.86, 20.0], [-5.33, 3.86, 20.0], [-3.6, 1.69, 19.33], [-6.87, -1.84, 19.34], [-0.31, 6.19, 19.33]], "relaxed_positions_A": [[-1.8, 0.0, 7.54], [-3.6, 2.01, 7.54], [-3.6, 0.0, 9.55], [-1.8, 2.01, 9.55], [-1.8, 0.0, 11.56], [-3.6, 2.01, 11.56], [-3.6, 0.0, 13.58], [-1.8, 2.01, 13.56], [-1.76, 0.0, 15.54], [-3.6, 2.04, 15.58], [-3.6, 0.04, 17.38], [-1.82, 2.04, 17.67], [-1.8, 4.02, 7.54], [-3.6, -2.01, 7.54], [-3.6, 4.02, 9.55], [-1.8, 6.03, 9.55], [-1.8, 4.02, 11.56], [-3.6, -2.01, 11.56], [-3.6, 4.02, 13.59], [-1.79, 6.02, 13.57], [-1.75, 4.01, 15.58], [-3.6, -2.02, 15.55], [-3.59, 4.04, 17.54], [-1.85, 6.03, 17.54], [-5.4, 4.02, 7.54], [0.0, 2.01, 7.54], [0.0, 0.0, 9.55], [-5.4, -2.01, 9.55], [-5.4, 4.02, 11.56], [0.0, 2.01, 11.56], [0.01, -0.0, 13.56], [-5.41, -2.02, 13.57], [-5.44, 4.01, 15.58], [-0.02, 2.02, 15.62], [-0.09, 0.06, 17.72], [-5.35, -2.02, 17.54], [-5.4, 0.0, 7.54], [0.0, 6.03, 7.54], [0.0, 4.02, 9.55], [-5.4, 2.01, 9.55], [-5.4, 0.0, 11.56], [0.0, 6.03, 11.56], [-0.01, 4.02, 13.56], [-5.4, 2.01, 13.56], [-5.44, 0.0, 15.54], [0.03, 6.03, 15.62], [0.09, 4.08, 17.72], [-5.37, 2.04, 17.68], [-6.09, 0.59, 31.02], [-1.11, 0.69, 31.02], [-3.61, 2.73, 29.23], [-5.34, -2.39, 29.23], [-1.86, 5.66, 29.25], [-3.59, -0.08, 29.62], [-0.69, 3.03, 29.38], [-6.52, 3.02, 29.48], [-1.23, 0.61, 27.78], [-5.96, 0.66, 27.78], [-3.6, -1.46, 26.05], [-1.84, 3.68, 26.11], [-5.35, 3.68, 26.07], [-3.59, 1.46, 26.14], [-6.46, -1.78, 26.21], [-0.74, 6.25, 26.16], [-6.0, 0.63, 24.51], [-1.19, 0.63, 24.51], [-3.59, 2.7, 23.02], [-5.37, -2.4, 22.97], [-1.82, 5.63, 22.98], [-3.59, -0.2, 22.92], [-0.74, 3.04, 22.84], [-6.45, 3.04, 22.86], [-1.28, 0.58, 21.07], [-5.9, 0.6, 21.07], [-3.6, -1.5, 19.85], [-1.86, 3.76, 20.05], [-5.32, 3.76, 20.04], [-3.59, 1.51, 19.49], [-6.62, -1.81, 19.61], [-0.56, 6.22, 19.6]], "largest_force_eV_per_A": 0.057}, "run_times": ["structure search with the learned potential PET-MAD and D3 (80 atoms): 210 s on 16 vCPUs (AMD EPYC).", "r²SCAN+rVV10 relaxation of a slab in our DFT code, 7 runs (32 to 80 atoms): 32 to 3,688 s each on 16 vCPUs (AMD EPYC, Intel Xeon).", "r²SCAN+rVV10 single point of a slab in our DFT code, 3 runs (80 atoms): 380 to 1,388 s each on 60 vCPUs (AMD EPYC, Intel Xeon).", "r²SCAN+rVV10 single point of a slab in our DFT code, 4 runs (32 to 48 atoms): 56 to 88 s each on 16 vCPUs (AMD EPYC).", "r²SCAN+rVV10 relaxation of a slab in our DFT code, 2 runs (80 atoms): 3,662 to 4,119 s each on 16 vCPUs (AMD EPYC)."]}